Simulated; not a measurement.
{"formula": "Cu5In", "space_group": "P4/mmm", "property": "relaxed structure and formation energy", "method": {"name": "r²SCAN", "program": "dft", "known_error": "On alloys and other crystals with few anions or none in our tests, it missed measured formation enthalpies by 0.05 eV per atom and volumes by 1.5% on average. Its competing phases and elements may have used any of our builds. Put on one zero, their energies agreed within 0.13 meV per atom in nine of ten, but about one magnetic run in fifty ended in another state."}, "notes": ["A learned potential took the relaxation's first steps, and DFT finished it. No distortion of lower symmetry was looked for, except any that an order of spins or orbitals brings, so the crystal may be unstable against one.", "The hull is built from a list of measured and predicted phases of these elements, in the same method. Most of those were relaxed by a learned potential and then loosely by DFT, which in a few left the potential's cell as it was.", "In our tests the cohesive energies of 22 transition metals missed by 0.4 eV per atom on average, and a compound carries its elements' errors in proportion.", "The states at the Fermi level are averaged over about 0.1 eV.", "A label such as Cu1 counts that element's sites, in the structure's order.", "The formation energy is relative to fcc Cu and tetragonal In."], "caution": "Some of these results are doubtful; see the notes after them.", "structure": {"cell": {"a": 3.016, "c": 8.664}, "sites": [["Cu", "1a", 0, 0, 0], ["Cu", "2g", 0, 0, 0.2976], ["Cu", "2h", 0.5, 0.5, 0.1499], ["In", "1d", 0.5, 0.5, 0.5]], "relaxed_in": "r²SCAN", "before_relaxation": {"source": "a calculated one from the Alexandria database", "space_group": "P4/mmm", "cell": {"a": 3.074, "c": 8.689}, "sites": [["Cu", "1a", 0, 0, 0], ["Cu", "2g", 0, 0, 0.2979], ["Cu", "2h", 0.5, 0.5, 0.1502], ["In", "1d", 0.5, 0.5, 0.5]]}}, "values": {"formation_energy_eV_per_atom": 0.048, "energy_above_hull_meV_per_atom": 69, "cohesive_energy_eV_per_atom": 3.6, "band_gap_eV": 0.0, "states_at_fermi_level_per_eV_per_atom": 0.3, "unenhanced_sommerfeld_coefficient_mJ_per_K2_per_mol_of_atoms": 0.7, "density_g_per_cm3": 9.12, "volume_Å3_per_atom": 13.13, "magnetic_order": "none", "dimensions_of_bonding": 3, "is_polar": false, "nearest_neighbours_Å": {"Cu–Cu": 2.49, "Cu–In": 2.76}, "neighbours": {"Cu1": "10 Cu (8 at 2.50 and 2 at 2.58 Å)", "Cu2": "9 Cu (4 at 2.49, 1 at 2.58 and 4 at 3.02 Å) and 4 In at 2.76 Å", "Cu3": "9 Cu (4 at 2.49, 4 at 2.50 and 1 at 2.60 Å) and 1 In at 3.03 Å [4 more Cu at 3.02 Å]", "In": "10 Cu (8 at 2.76 and 2 at 3.03 Å) and 4 In at 3.02 Å"}, "lowest_mixture_of_other_formulas": [{"formula": "Cu7In3", "space_group": "P-1", "share_of_atoms": 0.556, "formation_energy_eV_per_atom": -0.038, "structure_is_from": "the Materials Project"}, {"formula": "Cu", "share_of_atoms": 0.444}], "energy_above_that_mixture_meV_per_atom": 69}, "notes_on_the_results": {"notes": ["Another structure of this formula, one from Alexandria in space group P-62m, lies 34 meV per atom below the crystal. That structure has a formation energy of 0.014 eV per atom and 13.0 Å³ per atom, and is listed with 6 atoms in its primitive cell. On its own mesh of k-points, that structure's gap is zero in r²SCAN.", "No lower state came from starting with parallel spins."]}, "run_times": {"relaxation_and_ground_state": ["The learned potential PET-MAD, first guess at the structure, which DFT may not use (6 atoms): 14 s on 4 vCPUs (AMD EPYC).", "r²SCAN single point, 5 runs (6 atoms): from 10 s (128 k-points, spin-polarised) to 43 s (392 k-points, spin-polarised, light settings) on 4 vCPUs (Intel Xeon), summing to 1.7 min.", "r²SCAN relaxation (6 atoms, 432 k-points, 5 steps): 65 s on 4 vCPUs (Intel Xeon).", "r²SCAN relaxation (6 atoms, 1,024 k-points, 5 steps): 10 s on 16 vCPUs (Intel Xeon).", "r²SCAN single point with band energies (6 atoms, 588 k-points, bands at 256 k-points): 22 s on 4 vCPUs (Intel Xeon).", "Together these used 16 vCPU-minutes."]}}